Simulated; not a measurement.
{"formula": "Cd3(AsO4)2", "space_group": "P2_1/c", "property": "point defect", "of": {"defect": "Cl on O's site", "site": ["O", "4e", 0.1204, 0.5624, 0.1089]}, "method": {"name": "DD-RSH-CAM supercell at one k-point, with the atoms held where r²SCAN left them after a search in PBEsol, and corrected for its size", "program": "VASP 6.6.1, with our DFT code for the band gap and the permittivities, and pydefect 0.10.1 for the correction", "known_error": "Seventeen donors' levels were 0.19 eV from measured ones on average, but the six deeper than 0.1 eV were 0.4 off and the worst 1.7."}, "notes": ["Only the nearest neighbours are listed, so longer bonds may be left out.", "In our tests on nine oxides of Zn, Cd or main-group metals, DD-RSH-CAM's gap was always wider than the measured one, by 0.7 eV on average. So this gap may be too wide, and levels may lie nearer one edge or both than is given.", "The remaining notes are on the crystal's structure and ground state.", "The gap of an oxide of Zn, Cd, In or tetravalent Sn in r²SCAN is often half the real one."], "caution": "Some of these results are doubtful; see the notes after them.", "structure": {"cell": {"a": 9.283, "b": 12.048, "c": 6.634, "beta": 98.36}, "sites": [["Cd", "4e", 0.0513, 0.1165, 0.1557], ["Cd", "4e", 0.2817, 0.0809, 0.666], ["Cd", "4e", 0.356, 0.692, 0.6305], ["As", "4e", 0.082, 0.6366, 0.8922], ["As", "4e", 0.3931, 0.0877, 0.187], ["O", "4e", 0.0764, 0.2043, 0.5972], ["O", "4e", 0.0787, 0.5669, 0.6697], ["O", "4e", 0.1204, 0.5624, 0.1089], ["O", "4e", 0.2115, 0.7345, 0.8759], ["O", "4e", 0.2644, 0.0761, 0.9812], ["O", "4e", 0.2921, 0.1341, 0.3617], ["O", "4e", 0.47, 0.5383, 0.7518], ["O", "4e", 0.477, 0.6813, 0.3457]], "relaxed_in": "r²SCAN", "starting_structure": "a measured one from the Crystallography Open Database"}, "values": {"host_band_gap_eV": 5.33, "stable_charges": [1, -1], "transition_levels": [{"charges": "+1/-1", "above_valence_band_eV": 4.57, "below_conduction_band_eV": 0.77}]}, "ground_state": {"method": "r²SCAN", "program": "our DFT code", "energy_above_hull_meV_per_atom": 0, "magnetic_order": "none"}, "notes_on_the_results": {"notes": ["Charges from +1 to −1 were calculated, in a supercell of 104 atoms whose images lie 10.6 Å apart. There, at one mean-value k-point, away from Γ, VASP relaxed twelve defect structures with PBEsol, and then, with r²SCAN, the best at each charge that the defect held. A relaxation stops, often at its first step in the second functional, once it is predicted to gain under 4 meV more in the first or 8 meV in the second, and that gain is counted. One that runs out of steps may have up to 50 meV left. The size correction (after Kumagai and Oba) uses a static permittivity of 10.3 to 11.6 by axis. Of three sites it is on the one that is lowest at a charge of +1, by 0.46 and 0.68 eV in PBEsol. Its other charges were started only there, and on another site its levels may differ. Of the eight sites that O has, only three were calculated.", "VASP then ran DD-RSH-CAM on three of the defect's structures and on the perfect cell, with the atoms held. Those are the states that were stable in r²SCAN or might become so, and the hybrid hasn't tested any other charge. The valence-band top is the perfect cell's highest level, moved by r²SCAN's step from its k-point to the true top, and the gap of 5.3 eV is DD-RSH-CAM's by our DFT code. DD-RSH-CAM's share of exact exchange falls from 100% at short range to 29% at long range, which is the inverse of the crystal's electronic permittivity, and is half way between at 0.4 Å.", "As the Fermi level rises through the gap, the defect's charge goes from +1 to −1. (+1/−1) lies 4.57 eV above the valence-band top and 0.77 eV below the conduction-band bottom. It takes more than one electron at once (negative U), and there the charge 0 lies 0.44 eV higher.", "Counting from the valence-band top, the study from r²SCAN's energies, in HSE06's gap of 3.5 eV, has (+1/−1) at 3.03 eV. That puts (+1/−1) 0.48 eV below HSE06's conduction-band bottom.", "At a charge of +1, it has 1 As at 2.16 Å, where O had 1 As at 1.69 Å and 1 Cd at 2.28 Å (of which 1 Cd is now 2.97 Å away), and lies 0.5 Å off the site, and one Cd atom has moved 1.0 Å away from the defect's site. At a charge of −1, it has 3 Cd at 2.57 to 2.98 Å, 4 O at 2.86 to 2.96 Å and 1 As at 2.92 Å, where O had 1 As at 1.69 Å, 2 Cd at 2.28 to 2.47 Å and 1 O at 3.07 Å, and lies 1.5 Å off the site, and one O atom has moved 1.0 Å away from the defect's site.", "At a charge of −1, DD-RSH-CAM leaves a force of 1.2 eV/Å, net of any in the perfect cell, on an atom, so that state might gain up to some tenths of an eV by relaxing."]}, "run_times": {"this_property": ["Our DFT code, r²SCAN DFPT permittivity and Born charges with their ground state (52 atoms, 24 k-points, further k-points of its own for the field's response): 2.9 min on 16 vCPUs (AMD EPYC).", "Our DFT code, RPA@r²SCAN dielectric matrix at one q-point with its ground state (52 atoms, 2 k-points, 3,062 empty bands, 100 eV screening cutoff): 7.8 min on 16 vCPUs (Intel Xeon).", "Our DFT code, DD-RSH-CAM single point (52 atoms, 12 k-points): 4.8 min on 32 vCPUs (AMD EPYC).", "Our DFT code, DD-RSH-CAM's screened stand-in single point with band energies (52 atoms, 12 k-points, bands at 1 k-point): 9.2 min on 32 vCPUs (Intel Xeon).", "Our DFT code, r²SCAN single point (52 atoms, 12 k-points): 28 s on 4 vCPUs (AMD EPYC).", "Our DFT code, HSE06 single point with band energies (52 atoms, 12 k-points, bands at 1 k-point): 5.1 min on 32 vCPUs (AMD EPYC).", "Our DFT code, r²SCAN single point with band energies (52 atoms, 45 k-points, bands at 4 k-points): 31 s on 16 vCPUs (AMD EPYC).", "Our DFT code, r²SCAN DFPT Γ-point phonons, permittivity and Born charges with their ground state (52 atoms, 24 k-points, further k-points of its own for the field's response): 10 min on 16 vCPUs (AMD EPYC).", "pydefect, finite-size charge corrections, 13 runs: 2 to 3 s each on 4 vCPUs (AMD EPYC), summing to 35 s.", "Its runs, timed or not, include those on the perfect crystal, and the semilocal search for the defect's structures."]}}